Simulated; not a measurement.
{"formula": "Sr2NiN2", "space_group": "I4/mmm", "property": "Bader charges", "method": {"name": "r²SCAN, with Bader's analysis of the density", "program": "our DFT code", "known_error": "In our tests on over 100 crystals, our DFT code's and VASP's mean charges of an element differed by 0.01 e in the median, and by about 0.3 e at most, in perchlorates, where our DFT code's match a calculation with all the electrons."}, "notes": ["A Bader charge is not an oxidation state: in a salt it's usually smaller, and in an alloy it also counts how the atoms share the space.", "Our own script averages the atoms' charges, and gives any maximum of the density on a bond between two like atoms of a non-metal or metalloid to those atoms.", "The remaining notes are on the crystal's structure and ground state.", "r²SCAN can choose the wrong magnetic order, or give one to a crystal that really has none."], "caution": "The crystal's structure or ground state is in some doubt; see the notes after the results.", "structure": {"cell": {"a": 3.819, "c": 12.442}, "sites": [["Sr", "4e", 0, 0, 0.3515], ["Ni", "2a", 0, 0, 0], ["N", "4e", 0, 0, 0.14]], "relaxed_in": "r²SCAN", "starting_structure": "a calculated one from the Materials Project"}, "values": {"mean_charges_e": {"Sr": 1.47, "Ni": 0.27, "N": -1.6}, "mean_basin_volumes_Å3": {"Sr": 18.1, "Ni": 19.0, "N": 17.8}}, "ground_state": {"method": "r²SCAN", "program": "our DFT code", "energy_above_hull_meV_per_atom": 0, "magnetic_order": "antiferromagnetic", "kind_of_order_is_decided_in_this_method": false}, "notes_on_the_results": {"notes": ["The remaining notes are on the crystal's structure and ground state.", "The magnetic order is undecided, since the states that were compared may fill their orbitals differently.", "In its magnetic order, a distortion strains the crystal by up to 0.3%, which is averaged out in the structure that is given.", "Without a U, the gap in r²SCAN of a compound with moments on an open d shell can be several times too narrow."]}, "run_times": {"this_property": ["Our DFT code, r²SCAN single point with Bader charges (10 atoms, 225 k-points, spin-polarised): 16 s on 16 vCPUs (AMD EPYC)."]}}